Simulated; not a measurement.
{"formula": "Tm2O2(CN2)", "space_group": "P-3m1", "property": "Bader charges", "method": {"name": "r²SCAN, with Bader's analysis of the density", "program": "our DFT code", "known_error": "In our tests on ten compounds of lanthanides with 4f in the core, our DFT code's charge on the lanthanide was 0.03 to 0.08 e higher than VASP's, and no other element's differed by more."}, "notes": ["A Bader charge is not an oxidation state: in a salt it's usually smaller, and in an alloy it also counts how the atoms share the space.", "Our own script averages the atoms' charges, and gives any maximum of the density on a bond between two like atoms of a non-metal or metalloid to those atoms.", "The remaining notes are on the crystal's structure and ground state.", "Tm is calculated as trivalent, with its 4f electrons held in the core, so their moment and levels are left out. Its PAW file is pslibrary's, regenerated with an added f projector that was set by agreement with VASP.", "The gap in r²SCAN is usually too narrow, but the 4f levels that are left out, above all Pr's and Tb's, can really lie inside a wide gap, and make the real one narrower still."], "values": {"mean_charges_e": {"Tm": 2.18, "C": 1.77, "O": -1.41, "N": -1.66}, "mean_basin_volumes_Å3": {"Tm": 12.5, "C": 7.2, "O": 12.8, "N": 17.1}}, "structure": {"cell": {"a": 3.628, "c": 8.085}, "sites": [["Tm", "2d", "1/3", "2/3", 0.3242], ["C", "1a", 0, 0, 0], ["O", "2d", "1/3", "2/3", 0.6024], ["N", "2c", 0, 0, 0.1517]], "relaxed_in": "r²SCAN", "starting_structure": "a calculated one from the Materials Project"}, "ground_state": {"method": "r²SCAN", "program": "our DFT code", "energy_above_hull_meV_per_atom": 0, "magnetic_order_without_4f_moments": "none"}, "notes_on_the_results": {"notes": ["The remaining notes are on the crystal's structure and ground state.", "An estimate puts this formula's other structure higher. It rests on a stored DFT result in VASP's r²SCAN, shifted by a fit to the scale of our DFT code's r²SCAN. Only the shift depends on a structure that a learned potential relaxed."]}, "run_times": {"this_property": ["Our DFT code, r²SCAN single point with Bader charges (7 atoms, 500 k-points): 8 s on 4 vCPUs (AMD EPYC)."]}}